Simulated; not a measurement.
{"formula": "YPO4", "space_group": "I4_1/amd", "property": "a first look at the phonon spectrum and its stability", "method": {"name": "harmonic phonons in a learned potential, starting from the crystal as relaxed in r²SCAN", "program": "the learned potential PET-OMAD", "settings": {"potential": "PET-OMAD"}, "run_in": "PET-OMAD", "by_quantity": ["standard entropy: PET-OMAD, harmonic, on a structure that the potential relaxed and DFT didn't, at 298 K", "heat capacity: PET-OMAD, harmonic, at constant volume, on a structure that the potential relaxed and DFT didn't, at 298 K", "highest phonon at Γ without LO–TO splitting: PET-OMAD, harmonic, on a structure that the potential relaxed and DFT didn't"], "in_general": "The potential, and not DFT, relaxes the crystal. Force constants come from moving each atom in a supercell. A potential has no electric fields or spins, so the LO–TO splitting is missing. In PET-MAD, 14 of 217 non-magnetic crystals known at room temperature have imaginary modes, and nine in ten of the stable ones' entropies lie within 8% of measured ones (CRC Handbook; Robie and Hemingway, 1995). The potential gives the forces, and no DFT is run. Our own scripts relax the crystal, and find the force constants and frequencies at the calculated wavevectors. phonopy interpolates, and the scripts sum over its modes."}, "notes": ["Dispersion: every mode's frequency in cm⁻¹ along three lines from Γ, in the reciprocal axes of the conventional cell, up to the wave that doubles the primitive cell. A point with * is interpolated."], "values": {"has_no_imaginary_phonon_by_a_learned_potential": true, "lowest_optical_phonon_at_Γ_(negative_if_imaginary)_by_a_learned_potential_in_cm⁻¹": 112, "highest_phonon_at_Γ_without_the_LO_shift_by_a_learned_potential_in_cm⁻¹": 1028, "lowest_phonon_among_the_waves_that_double_the_cell_(negative_if_imaginary)_by_a_learned_potential_in_cm⁻¹": 75, "most_imaginary_phonon_(negative_or_0_if_there_is_none)_by_a_learned_potential_in_cm⁻¹": 0, "top_of_the_phonon_spectrum_by_a_learned_potential_in_cm⁻¹": 1130, "mean_phonon_frequency_by_a_learned_potential_in_cm⁻¹": 466, "ratio_of_the_lowest_phonon_gap's_upper_edge_to_its_lower_(1_if_there_is_no_gap)_by_a_learned_potential": 1.18, "zero-point_energy_by_a_learned_potential_in_meV_per_atom": 86.7, "vibrational_entropy_at_298_K_by_a_learned_potential_in_J/(K·mol_of_atoms)": 16.1, "harmonic_heat_capacity_at_298_K_by_a_learned_potential_in_J/(K·mol_of_atoms)": 16.8}, "structure": {"origin_choice": 2, "cell": {"a": 6.904, "c": 6.026}, "sites": [["Y", "4a", 0, 0.75, 0.125], ["P", "4b", 0, 0.25, 0.375], ["O", "16h", 0, 0.0754, 0.2157]], "relaxed_in": "r²SCAN", "starting_structure": "a measured one from the Crystallography Open Database"}, "notes_on_the_results": {"notes": ["Harmonic phonons in the learned potential PET-OMAD, which learned PBEsol, from moving each atom in a supercell at least 11 Å across. The potential itself relaxed the crystal, to 11.88 Å³ per atom, and every value here is for that structure, which DFT didn't relax. The potential has no electric fields, so a polar insulator's LO–TO splitting is missing, and the top of its spectrum may be too low.", "Stability: no mode is imaginary at the wavevectors that were calculated, and the interpolation finds none between them, though it can miss a weak instability to a uniform strain.", "At Γ the optical modes are at 112, 148 (×2), 179, 198 (×2), 219 (×2), 223, 289 (×2), 295, 305, 307, 325 (×2), 387, 459, 481 (×2), 525, 538 (×2), 594, 616, 945, 956, 958 (×2), 986 (×2), 1027 and 1028 cm⁻¹. The whole spectrum's top is 1130 cm⁻¹.", "On the zone's boundary, where a wave doubles the cell, the lowest mode at each point is 75 cm⁻¹ at q = (0, 0, 1), 101 cm⁻¹ at q = (1/2, 0, 1/2) and 123 cm⁻¹ at q = (1/2, 1/2, 0). The softest has 60% of its kinetic energy on Y, 26% on O and 14% on P, and moves the atoms mostly perpendicular to c. Y moves furthest. Here q is in the reciprocal axes of the conventional cell.", "Branches, with each element's share of their kinetic energy: 20 from 0 to 387 cm⁻¹ (60% O, 29% Y, 10% P); 6 from 458 to 545 cm⁻¹ (83% O, 16% P); 2 from 594 to 639 cm⁻¹ (72% O, 27% P); 8 from 937 to 1130 cm⁻¹ (69% O, 31% P). The widest gap between them spans 298 cm⁻¹. The lowest gap runs from 387 to 458 cm⁻¹, and the frequency of its upper edge is 1.18 times that of its lower edge.", "The mean frequency is 466 cm⁻¹. By element it is 196 for Y, 625 for P and 494 for O. At 298 K the root-mean-square displacement along one axis, averaged over all directions, is 0.063 Å for Y, 0.061 Å for P and 0.084 Å for O.", "The zero-point energy is 86.7 meV per atom, and the vibrational free energy, with it, is 65 meV per atom at 298 K, −8 at 600 K and −157 at 1000 K. At 298 K the entropy is 16.1 and the heat capacity at constant volume 16.8 J/(K·mol of atoms), which is 67% of 3R. These leave out anharmonicity, thermal expansion and any part of the electrons or spins.", "Along (ζ, 0, 0), ζ = 0: 0 (×3), 112, 148 (×2), 179, 198 (×2), 219 (×2), 223, 289 (×2), 295, 305, 307, 325 (×2), 387, 459, 481 (×2), 525, 538 (×2), 594, 616, 945, 956, 958 (×2), 986 (×2), 1027, 1028; ζ = 1/2*: 65, 106, 149, 151, 167, 171, 177, 178, 202, 213, 218, 228, 281, 285, 291, 302, 313, 315, 330, 365, 481, 481, 505, 512, 522, 542, 605, 615, 940, 941, 959, 997, 999, 1005, 1047, 1050; ζ = 1: 75 (×2), 142 (×2), 187 (×2), 203 (×2), 203 (×2), 207 (×2), 293 (×2), 297 (×2), 309 (×2), 337 (×2), 479 (×2), 497 (×2), 545 (×2), 611 (×2), 945 (×2), 950 (×2), 1002 (×2), 1071 (×2).", "Along (ζ, ζ, 0), ζ = 0: as above; ζ = 1/4*: 79, 87, 115, 128, 157, 161, 176, 201, 201, 209, 221, 237, 278, 284, 292, 304, 308, 321, 329, 376, 471, 492, 499, 517, 524, 537, 601, 616, 940, 941, 961, 981, 1008, 1026, 1028, 1028; ζ = 1/2: 123 (×2), 148 (×2), 178 (×2), 188 (×2), 200 (×2), 219 (×2), 288 (×2), 300 (×2), 306 (×2), 348 (×2), 497 (×2), 506 (×2), 525 (×2), 611 (×2), 944 (×2), 970 (×2), 1029 (×2), 1049 (×2).", "Along (0, 0, ζ), ζ = 0: as above; ζ = 1/2*: 86 (×2), 125 (×2), 145, 166 (×2), 202, 220, 230, 234 (×2), 290, 293, 300 (×2), 317, 329 (×2), 366, 464, 488 (×2), 495, 530 (×2), 616, 638, 940, 954, 958 (×2), 982 (×2), 1011, 1123; ζ = 1: 75 (×2), 142 (×2), 187 (×2), 203 (×2), 203 (×2), 207 (×2), 293 (×2), 297 (×2), 309 (×2), 337 (×2), 479 (×2), 497 (×2), 545 (×2), 611 (×2), 945 (×2), 950 (×2), 1002 (×2), 1071 (×2)."]}, "run_times": {"this_calculation": ["The learned potential PET-OMAD, relaxation, and finite-displacement phonons in a supercell (96 atoms, 72 displacements): 35 s on 4 vCPUs (AMD EPYC).", "phonopy, phonon spectrum and thermal properties from given force constants (12 atoms): 2 s on 4 vCPUs (AMD EPYC).", "phonopy, phonon dispersion from given force constants (12 atoms): 1 s on 4 vCPUs (AMD EPYC).", "Together these used 2.5 vCPU-minutes."]}}